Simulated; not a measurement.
{"formula": "Rb4NaCd3F12", "space_group": "Im-3m", "property": "orbital make-up of the electronic states", "method": {"name": "r²SCAN, with Löwdin's projections of the states", "program": "our DFT code", "known_error": "In our tests on 61 crystals, our DFT code and VASP agreed within 0.05 eV on a centre and 1 point on a share nine times in ten, but another choice of orbitals often changes a share by 10 to 60% of itself, and typically moves a centre by 0.1 eV, or by 0.3 for an early metal's d and 0.7 for a metal's p."}, "notes": ["Our DFT code projects the states on free atoms' orbitals, made orthogonal by Löwdin's method, and our own script averages over energy, so counts and shares are approximate.", "A shell's centre is the mean energy of the middle 80% of its filled states, over all its element's atoms, and its marks are the means around their 10% and 90% points. Its count includes its share of the bonds, so a formally empty shell has one too.", "What a shell has below the lowest energy that is counted, as in the 2s bands of N, O and F, is left out, so its count can be short.", "In our tests against measurement (in arXiv:1505.05245 and arXiv:2007.11150), r²SCAN put the d states of Zn and Cd 1.6 to 3.2 eV too high.", "Energies are from the Fermi level, and states are counted down to −12 eV, or −17 for Rb 4p and Cd 4d. A shell may have gaps between its marks, so its centre is a mean and needn't be a level. Weight in a distant band can pull a mark far out, and the centre too.", "Densities of states are of both spins, and are converged to about 5%, except beside narrow peaks and in dips. Those at the Fermi level are averaged over about 0.1 eV, so beside a steep edge they take in its tail.", "The empty d shell of Rb isn't projected on, though those of Ca, Sr and Ba are. So the other atoms' figures take in part of that weight, and can read up to about a fifth higher than they would beside one of those three.", "The rest of the states lies in shells that aren't named, such as most elements' outer s, or in no orbital, as between the atoms. Most metals' empty p shells aren't projected on, so their neighbours' counts and shares take in part of that weight.", "These states are calculated without spin–orbit coupling, which would split Rb 4p.", "The remaining notes are on the crystal's structure and ground state.", "Without a U, r²SCAN can turn an insulating oxide or halide with moments into a metal.", "r²SCAN can give a metal moments that are too large, or that the real one lacks, and can choose the wrong order."], "caution": "The crystal's structure or ground state is in some doubt; see the notes after the results.", "values": {"filled_shells": {"Rb 4p": {"electrons_per_atom": 6.0, "centre_eV": -7.82, "lower_mark_eV": -7.9, "upper_mark_eV": -7.7}, "Cd 4d": {"electrons_per_atom": 9.9, "centre_eV": -5.39, "lower_mark_eV": -6.2, "upper_mark_eV": -2.7}, "F 2p": {"electrons_per_atom": 5.8, "centre_eV": -1.78, "lower_mark_eV": -4.0, "upper_mark_eV": -0.9}}, "states_at_the_fermi_level_per_eV_per_atom": 0.31, "mean_states_per_eV_per_atom_in_ranges_from_the_fermi_level": {"−1.5 to 0 eV": 0.92, "−0.3 to 0 eV": 0.36, "0 to 0.3 eV": 0.17, "0 to 1.5 eV": 0.033}, "shares_at_the_fermi_level_percent": {"F 2p": 77, "Cd 4d": 22, "the rest": 1}, "states_at_the_fermi_level_per_eV_per_atom_of_its_element": {"Cd 4d": 0.46, "F 2p": 0.4}}, "structure": {"cell": {"a": 8.769}, "sites": [["Rb", "8c", 0.25, 0.25, 0.25], ["Na", "2a", 0, 0, 0], ["Cd", "6b", 0, 0.5, 0.5], ["F", "12d", 0.25, 0, 0.5], ["F", "12e", 0.2576, 0, 0]], "relaxed_in": "r²SCAN", "starting_structure": "a calculated one from the Alexandria database"}, "ground_state": {"method": "r²SCAN", "program": "our DFT code", "energy_above_hull_meV_per_atom": 0, "magnetic_order": "ferromagnetic", "kind_of_order_is_decided_in_this_method": false}, "notes_on_the_results": {"notes": ["Within 1.5 eV of the Fermi level the density of states, per eV and atom and averaged over about 0.1 eV, is highest (2.39) at the lower end of that range. Within 1.5 eV of the Fermi level it is lowest (0.000) at the upper end of that range.", "The remaining notes are on the crystal's structure and ground state.", "The ground state's Fermi level lies about 0.1 eV below a gap of about 4.8 eV, with 1 hole between them for every 20 atoms. A functional without exact exchange, or a high symmetry, can spread out a carrier that the real crystal traps."]}, "run_times": {"this_property": ["Our DFT code, r²SCAN single point with density of states (20 atoms, 6×6×6 k-mesh, 11×11×11 k-mesh for the density of states, spin-polarised): 65 s on 16 vCPUs (Intel Xeon)."]}}